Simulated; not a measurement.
{"formula": "Ba2CaIn3Sn4", "space_group": "P-4m2", "property": "electric field gradients and quadrupole couplings", "method": {"name": "r²SCAN", "program": "dft", "known_error": "In our tests on 74 crystals, 83 quadrupole couplings of various elements lay typically 10% from the measured ones, and within 25% four times in five, though small ones can be far off."}, "notes": ["The gradients are for atoms at rest. Vzz is the tensor's principal value of largest size. A coupling is the size of eQVzz/h, for the isotope's tabulated quadrupole moment Q (Stone, IAEA, INDC(NDS)-0833, 2021). A site's number counts its element's sites in the structure's order.", "Spin–orbit coupling is left out, which can move the gradients at and beside In and Sn. In our tests it moved some heavy elements' by next to nothing, and Bi's in Bi₂Se₃ by over half."], "caution": "Some of these results are doubtful; see the notes after them.", "values": {"sites": {"Ba": {"Vzz_1e21_V_per_m2": -2.75, "asymmetry": 0.74, "isotope": "137Ba", "quadrupole_coupling_size_MHz": 15.7, "highest_NQR_line_MHz": 8.54}, "Ca": {"Vzz_1e21_V_per_m2": -1.31, "asymmetry": 0.0, "isotope": "43Ca", "quadrupole_coupling_size_MHz": 1.29, "highest_NQR_line_MHz": 0.277}, "In1": {"Vzz_1e21_V_per_m2": 5.84, "asymmetry": 0.0, "Vzz_axis": "along c", "isotope": "115In", "quadrupole_coupling_size_MHz": 109, "highest_NQR_line_MHz": 18.2}, "In2": {"Vzz_1e21_V_per_m2": -1.7, "asymmetry": 0.23, "Vzz_axis": "along c (towards a neighbouring Sn)", "isotope": "115In", "quadrupole_coupling_size_MHz": 31.8, "highest_NQR_line_MHz": 5.27}, "Sn1": {"Vzz_1e21_V_per_m2": -10.6, "asymmetry": 0.0}, "Sn2": {"Vzz_1e21_V_per_m2": -11.6, "asymmetry": 0.0}, "Sn3": {"Vzz_1e21_V_per_m2": -27.2, "asymmetry": 0.09}}}, "structure": {"cell": {"a": 5.019, "c": 12.924}, "sites": [["Ba", "2g", 0, 0.5, 0.2635], ["Ca", "1a", 0, 0, 0], ["In", "1b", 0.5, 0.5, 0], ["In", "2g", 0, 0.5, 0.6287], ["Sn", "1c", 0.5, 0.5, 0.5], ["Sn", "1d", 0, 0, 0.5], ["Sn", "2g", 0, 0.5, 0.8546]], "relaxed_in": "r²SCAN", "starting_structure": "a calculated one from the Alexandria database"}, "ground_state": {"method": "r²SCAN", "program": "dft", "energy_above_hull_meV_per_atom": 89, "magnetic_order": "none"}, "notes_on_the_results": {"notes": ["At In2, a coarser mesh of k-points changes the gradient by 10%.", "By Löwdin's projections, In1's p orbital along the axis of Vzz holds 0.62 electrons, and the two across it 0.72 each on average; In2's p orbital along the axis of Vzz holds 0.68 electrons, and the two across it 0.67 each on average. These counts move charge from anions to cations, so they compare only between sites with like neighbours, and to about 0.03 electron. In our tests an imbalance of under 0.2 electron followed the gradient poorly.", "At Ba, Ca, Sn1, Sn2 and Sn3, a coarser mesh of k-points may change the gradient by up to a quarter, or by 0.04 × 10²¹ V/m² where it is small."]}, "run_times": {"this_property": ["r²SCAN single point with electric field gradients, 2 runs (10 atoms): 17 s (588 k-points) and 24 s (1,280 k-points) on 16 vCPUs (AMD EPYC).", "r²SCAN single point (10 atoms, 294 k-points): 55 s on 4 vCPUs (Intel Xeon).", "Together these used 15 vCPU-minutes."]}}